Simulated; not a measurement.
{"formula": "BaCe2CuSe5", "space_group": "I4/mcm", "property": "effective masses", "method": {"name": "r²SCAN+rVV10 without spin–orbit coupling or phonons, as the bare bands' conductivity masses, averaged over each edge's carriers at 300 K", "program": "The DFT code and BoltzTraP2 26.3.1"}, "notes": ["A carrier's mass is the harmonic mean over directions.", "The distance to the next band is the least at one k-point, among the states within 0.1 eV of the edge.", "The masses are averaged over magnetic domains.", "The moments are held in their order, which a real crystal may have lost at 300 K. Another order, even of nearly the same energy, can halve or double a heavy mass.", "The remaining notes are on the crystal's structure and ground state.", "r²SCAN leaves the 4f electron of trivalent Ce at the Fermi level, which can make an insulator a metal. A partly filled 4f shell has several states in r²SCAN, and a calculation can end in one that is up to 0.1 eV per atom above the lowest.", "Beside the open 4f shell of trivalent Ce, Eu or Yb, the gap in r²SCAN+rVV10 usually opens at the 4f levels, and was 4 to 8 times too narrow in our tests on five oxides.", "r²SCAN+rVV10 can choose the wrong magnetic order, or give one to a crystal that really has none."], "caution": "Some of these results are doubtful; see the notes after them.", "values": {"electron_mass_mₑ": 13, "electron_masses_by_direction_mₑ": {"in the ab plane": 12, "along c": 16}, "electron_density_of_states_mass_mₑ": 9.6, "effective_density_of_conduction_states_at_300_K_per_cm3": 7.4e+20, "distance_to_the_next_conduction_band_of_its_spin_eV": 0.0, "hole_mass_mₑ": 3.1, "hole_masses_by_direction_mₑ": {"in the ab plane": 3.3, "along c": 2.6}, "hole_density_of_states_mass_mₑ": 3.3, "effective_density_of_valence_states_at_300_K_per_cm3": 1.5e+20, "distance_to_the_next_valence_band_of_its_spin_eV": 0.0}, "structure": {"cell": {"a": 8.033, "c": 14.025}, "sites": [["Ba", "4a", 0, 0, 0.25], ["Ce", "8h", 0.1571, 0.6571, 0], ["Cu", "4b", 0, 0.5, 0.25], ["Se", "4c", 0, 0, 0], ["Se", "16l", 0.1524, 0.6524, 0.3659]], "relaxed_in": "r²SCAN+rVV10", "starting_structure": "a calculated one from the Alexandria database"}, "ground_state": {"method": "r²SCAN+rVV10", "program": "dft", "energy_above_hull_meV_per_atom": 18, "magnetic_order": "antiferromagnetic", "kind_of_order_is_decided_in_this_method": false}, "notes_on_the_results": {"notes": ["HSE06 leaves no gap, so the real crystal may be a semimetal without these band edges.", "The conduction band may be cerium's 4f, which r²SCAN misplaces.", "The magnetic cell is twice as large as the crystal's primitive cell. That folds the bands, so the next band can be the same one, brought from another wavevector.", "The remaining notes are on the crystal's structure and ground state.", "The magnetic order is undecided, since the states that were compared may fill their orbitals differently."], "on_the_method": {"known_error": "We have no test on magnets or on bands as narrow as its electrons' and holes', whose masses depend strongly on the functional, and whose real carriers often hop as small polarons."}}, "run_times": {"this_property": ["r²SCAN+rVV10 single point with band energies, 9 runs (36 atoms, 48 k-points, spin-polarised): from 78 s (bands at 18 k-points) to 9.3 min (bands at 160 k-points) on 16 vCPUs (Intel Xeon), summing to 45 min.", "BoltzTraP2, band interpolation and Boltzmann transport (36 atoms, 46 bands, 374 irreducible k-points): 18 s on 4 vCPUs (AMD EPYC).", "Together these used 12 vCPU-hours."]}}